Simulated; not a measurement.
{"formula": "BaU2N4", "space_group": "Fd-3m", "property": "electric field gradients and quadrupole couplings", "method": {"name": "r²SCAN", "program": "dft", "known_error": "In our tests on 74 crystals, none a known magnet or with a U, 83 quadrupole couplings lay typically 10% from the measured ones, but small ones can be far off, and in four salts with nearly degenerate d orbitals Fe's Mössbauer splittings were mostly 1.6 to 3 times too large."}, "notes": ["The gradients are for atoms at rest. Vzz is the tensor's principal value of largest size. A coupling is the size of eQVzz/h, for the isotope's tabulated quadrupole moment Q (Stone, IAEA, INDC(NDS)-0833, 2021).", "Spin–orbit coupling is left out, which can move the gradients at and beside U. In our tests it moved some heavy elements' by next to nothing, and Bi's in Bi₂Se₃ by over half.", "The gradients are those of the magnetic state, whose order, uneven filling of the orbitals or slight distortion can give a site a gradient or an asymmetry that the structure's symmetry forbids. Where it makes a site's atoms differ, the largest is given. An NQR line leaves out the hyperfine field of that order, which would split it.", "The remaining notes are on the crystal's structure and ground state.", "A partly filled 5f shell has several states in r²SCAN, and a calculation can end in one that is up to 0.1 eV per atom above the lowest, with another gap and another ranking of the magnetic orders. In our tests against measurement, r²SCAN bound U₂N₃ too strongly, by 0.12 to 0.15 eV per atom, though it had UN's formation energy right.", "The ground state's moments on uranium are the spins alone, without the orbital moments that spin–orbit coupling brings. The real moments on uranium, and their order, may be quite different, or they may vanish.", "r²SCAN puts the filled 5f levels of uranium too high and the empty ones too low, so the real gap may be much wider than r²SCAN's.", "With spin–orbit coupling a gap in r²SCAN is usually too narrow, so it needn't be nearer the real one than the gap without.", "r²SCAN can choose the wrong magnetic order, or give one to a crystal that really has none."], "values": {"sites": {"Ba": {"Vzz_1e21_V_per_m2": 0.0}, "U": {"Vzz_1e21_V_per_m2": null}, "N": {"Vzz_1e21_V_per_m2": 0.013, "asymmetry": 0.0, "Vzz_axis": "along ⟨111⟩", "isotope": "14N", "quadrupole_coupling_size_MHz": 0.0064, "highest_NQR_line_MHz": 0.0048}}}, "structure": {"origin_choice": 2, "cell": {"a": 10.074}, "sites": [["Ba", "8a", 0.125, 0.125, 0.125], ["U", "16d", 0.5, 0.5, 0.5], ["N", "32e", 0.2768, 0.2768, 0.2768]], "relaxed_in": "r²SCAN", "starting_structure": "a guess, made by putting other elements into another crystal's structure, and relaxing or resizing it with learned potentials"}, "ground_state": {"method": "r²SCAN", "program": "dft", "energy_above_hull_meV_per_atom": 0, "magnetic_order": "ferromagnetic"}, "notes_on_the_results": {"notes": ["In 10²¹ V/m², Vzz comes out as −71.7 (asymmetry 0.00) at U. That isn't given as a value, since the f shell may be partly filled, and this calculation can't be relied on for which of its orbitals are filled.", "Among the atoms of N, Vzz lies along 4 different directions.", "By Löwdin's projections, N's p orbital along the axis of Vzz holds 1.32 electrons, and the two across it 1.32 each on average. These counts move charge from anions to cations, so they compare only between sites with like neighbours, and to about 0.03 electron. In our tests an imbalance of under 0.2 electron followed the gradient poorly."]}, "run_times": {"this_property": ["r²SCAN single point with electric field gradients (14 atoms, 6×6×6 k-mesh, spin-polarised): 83 s on 4 vCPUs (Intel Xeon).", "r²SCAN single point (14 atoms, 6×6×6 k-mesh, spin-polarised): 1.7 min on 4 vCPUs (Intel Xeon).", "Together these used 12 vCPU-minutes."]}}